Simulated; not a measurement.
{"formula": "Ca2ZnWO6", "space_group": "C2/m", "property": "refractive index and optical absorption", "method": {"name": "r²SCAN by independent particles, moved to HSE06's gap, without excitons, local fields, phonons or spin–orbit coupling", "program": "dft", "known_error": "In our tests on 54 crystals with direct gaps over 1.2 eV, it missed the refractive index measured below the gap by 3% on average, while Abbe numbers were about a quarter too high, and absorption near the edge was often only half the measured."}, "notes": ["If p, d or f levels of W form a band edge, spin–orbit coupling mixes them, which can brighten a weak or forbidden transition, though not one that parity forbids, and can shrink the spread between polarisations.", "The onsets share the error of HSE06's gap. In our tests on 35 oxides of early transition metals to which it gave over 4 eV, HSE06's gap was always wider than the measured one, mostly an edge of absorption, by 1.0 eV on average.", "Coordinates of k are in the reciprocal axes of the conventional cell.", "The remaining notes are on the crystal's structure and ground state.", "In a wide-gap oxide of Ti, V, Nb, Ta, Mo or W, the gap in r²SCAN is typically 0 to 15% below the measured edge of absorption, by our tests.", "With spin–orbit coupling a gap in r²SCAN is usually too narrow, so it needn't be nearer the real one than the gap without."], "caution": "Some of these results are doubtful; see the notes after them.", "values": {"refractive_index_at_long_wavelengths": 2.09, "electronic_permittivity": 4.37, "refractive_index_at_589_nm": 2.15, "refractive_index_at_589_nm_by_polarisation": {"along b": 2.13, "at 27° from a": 2.15, "at 62° from c": 2.16}, "birefringence_at_long_wavelengths": 0.026, "birefringence_at_589_nm": 0.03, "abbe_number": 27, "onset_of_direct_absorption_at_1_per_μm_eV": 4.66, "onset_above_band_gap_eV": 0.12, "onset_of_direct_absorption_at_10_per_μm_eV": 4.93, "direct_absorption_at_589_nm_per_μm": 0, "efficiency_of_an_ideal_solar_cell_0.5_μm_thick_by_direct_absorption_percent": 0.0}, "structure": {"cell": {"a": 9.498, "b": 5.493, "c": 5.497, "beta": 125.02}, "sites": [["Ca", "4i", 0.2499, 0, 0.7313], ["Zn", "2a", 0, 0, 0], ["W", "2d", 0, 0.5, 0.5], ["O", "4i", 0.2648, 0, 0.1642], ["O", "8j", 0.0551, 0.2567, 0.3168]], "relaxed_in": "r²SCAN", "starting_structure": "a calculated one from the Alexandria database"}, "ground_state": {"method": "r²SCAN", "program": "dft", "energy_above_hull_meV_per_atom": 40, "magnetic_order": "none"}, "notes_on_the_results": {"notes": ["Every transition is moved up by 1.21 eV, which makes the least direct gap 4.65 eV, as in HSE06. The band gap in HSE06 is 4.53 eV, and without phonons nothing is absorbed between the two.", "The transition across r²SCAN's least direct gap, at the zone-boundary point k = (0, 0, 0.5), is weak: its Kane energy 2|p|²/m is 0.49 eV, as a mean over polarisations. The first transition at that point whose mean Kane energy is 1 eV or more lies 0.08 eV higher.", "Some polarisation reaches 1 per μm at 4.65 eV, and at 4.74 eV all of them do, a spread of 0.10 eV. The first polarisation lies along b and the last at 9° from c, 90° apart.", "Up to 12 eV, the mean ε₂, smoothed, has peaks of 6.8 at 6.4 eV, 4.9 at 9.3 eV and 4.9 at 10.9 eV.", "Spin–orbit coupling, which is left out, narrows the least direct gap by 0.14 eV, and may move the onsets by as much."]}, "run_times": {"this_property": ["HSE06 single point with band energies (10 atoms, 48 k-points, bands at 5 k-points): 16 s on 16 vCPUs (AMD EPYC).", "r²SCAN single point with independent-particle optics, 2 runs (10 atoms, 5×5×5 k-mesh): 14 s (1 k-point for the optics, 31 empty bands) and 2.8 min (43 empty bands) on 4 vCPUs (AMD EPYC).", "Together these used 16 vCPU-minutes."]}}